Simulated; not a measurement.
{"formula": "C10H28Cl4P4Si", "space_group": "P-1", "property": "refractive index and optical absorption", "method": {"name": "r²SCAN+rVV10 by independent particles, moved to HSE06's gap, without excitons, local fields, phonons or spin–orbit coupling", "program": "dft", "known_error": "In our tests on three crystals of molecules or rare-gas atoms the refractive index was 6 to 9% too high, partly because their relaxed cells are denser than the measured ones."}, "notes": ["The onsets rest on HSE06's gap, which is too narrow in such crystals, and leave out excitons, which lower a real edge and so take back much of that error, or reverse it. In our two tests, that gap lay 0.3 and 0.4 eV above the measured edge of absorption.", "Coordinates of k are in the reciprocal axes of the conventional cell.", "The remaining notes are on the crystal's structure and ground state.", "In a crystal of molecules, the gap in r²SCAN+rVV10 was typically 35 to 45% narrower than by G₀W₀ in our tests."], "caution": "Some of these results are doubtful; see the notes after them.", "structure": {"cell": {"a": 6.585, "b": 8.539, "c": 8.982, "alpha": 89.91, "beta": 89.89, "gamma": 92.82}, "sites": [["Si", "1a", 0, 0, 0], ["C", "2i", -0.0193, 0.3613, 0.1754], ["C", "2i", 0.1863, 0.3405, 0.5517], ["C", "2i", 0.2753, 0.1573, 0.3009], ["C", "2i", 0.3536, 0.315, 0.0209], ["C", "2i", 0.4289, 0.7799, 0.4784], ["P", "2i", 0.1568, 0.2126, 0.1282], ["P", "2i", 0.3872, 0.3253, 0.411], ["H", "2i", 0.0462, 0.3771, 0.5006], ["H", "2i", 0.099, 0.6047, 0.9248], ["H", "2i", 0.0659, 0.463, 0.2215], ["H", "2i", 0.1308, 0.685, 0.7442], ["H", "2i", 0.1553, 0.2295, 0.6101], ["H", "2i", 0.1658, 0.0848, 0.366], ["H", "2i", 0.2367, 0.4295, 0.6326], ["H", "2i", 0.293, 0.3453, 0.9123], ["H", "2i", 0.3113, 0.825, 0.5503], ["H", "2i", 0.3572, 0.6979, 0.3991], ["H", "2i", 0.3977, 0.0826, 0.2682], ["H", "2i", 0.4032, 0.4207, 0.0816], ["H", "2i", 0.4813, 0.2401, 0.0047], ["H", "2i", 0.4973, 0.1231, 0.5837], ["Cl", "2i", 0.1489, 0.8247, 0.1426], ["Cl", "2i", 0.2549, 0.9942, 0.8356]], "relaxed_in": "r²SCAN+rVV10", "starting_structure": "a calculated one from the Materials Project"}, "values": {"refractive_index_at_long_wavelengths": 1.73, "electronic_permittivity": 3.0, "refractive_index_at_589_nm": 1.76, "refractive_index_at_589_nm_by_polarisation": {"at 29° from b": 1.74, "at 32° from a": 1.76, "at 29° from c": 1.78}, "birefringence_at_long_wavelengths": 0.042, "birefringence_at_589_nm": 0.047, "abbe_number": 38, "onset_of_direct_absorption_at_1_per_μm_eV": 4.71, "onset_above_band_gap_eV": 0.18, "onset_of_direct_absorption_at_10_per_μm_eV": 5.74, "direct_absorption_at_589_nm_per_μm": 0, "efficiency_of_an_ideal_solar_cell_0.5_μm_thick_by_direct_absorption_percent": 0.0}, "ground_state": {"method": "r²SCAN+rVV10", "program": "dft", "energy_above_hull_meV_per_atom": 34, "magnetic_order": "none"}, "notes_on_the_results": {"notes": ["Every transition is moved up by 0.76 eV, which makes the least direct gap 4.60 eV, as in HSE06. The band gap in HSE06 is 4.53 eV, and without phonons nothing is absorbed between the two.", "The transition across r²SCAN+rVV10's least direct gap, at a point near k = (0.18, −0.37, 0.21), is weak: its Kane energy 2|p|²/m is 0.05 eV, as a mean over polarisations. The first transition at that point whose mean Kane energy is 1 eV or more lies 2.36 eV higher.", "Some polarisation reaches 1 per μm at 4.63 eV, but from 5.14 to 5.47 eV none does, and only at 5.90 eV do they all. The first polarisation lies at 15° from c and the last at 22° from a, 83° apart. In between, the strongest absorption falls back to 0.00 per μm, at 5.34 eV.", "Up to 12 eV, the mean ε₂, smoothed by 0.1 eV, has 5 peaks, of which the lowest in energy and the most prominent are 1.4 at 6.2 eV, 2.7 at 7.6 eV, 2.9 at 8.2 eV and 3.7 at 9.3 eV.", "A weaker band lies below the main absorption, and the onset at 1 per μm may be either's."]}, "run_times": {"this_property": ["HSE06 single point with band energies (47 atoms, 12 k-points, bands at 9 k-points): 19 s on 16 vCPUs (AMD EPYC).", "r²SCAN+rVV10 single point with independent-particle optics (47 atoms, 40 k-points, 179 bands, k·p interpolation between the k-points): 23 s on 16 vCPUs (AMD EPYC).", "r²SCAN+rVV10 single point with independent-particle optics (47 atoms, 40 k-points, 1 k-point for the optics, 73 empty bands): 35 s on 16 vCPUs (Intel Xeon).", "Together these used 21 vCPU-minutes."]}}